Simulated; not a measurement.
{"formula": "Hf0.625Cr0.375O2", "space_group": "P2_1/c", "property": "random alloy", "of": {"alloy": "Hf1-xCrxO2", "x": 0.375}, "method": {"name": "r²SCAN on a special quasirandom cell of 48 atoms, at 0 K and without the entropy of mixing; the gap is HSE06's without spin–orbit coupling, from that cell's highest filled level to its lowest empty one", "program": "The DFT code, and icet 4.0 for the arrangement", "known_error": "In our tests on 44 magnetic insulators of 3d metals, HSE06 missed the measured gap, mostly an edge of absorption, by 0.7 eV on average, and was usually too wide."}, "notes": ["The gap is that of one small arrangement, whose outermost levels may lie on a few atoms, so it can differ in a larger cell.", "Without a U, r²SCAN's gap in a compound with moments on an open d shell can be several times too narrow, or missing.", "r²SCAN can choose the wrong magnetic order for an end member, or give one to a crystal that really has none.", "The distances are means over each shared site's 7 nearest atoms."], "structure": {"cell": {"a": 4.983, "b": 5.043, "c": 5.141, "beta": 100.37}, "sites": [[{"Hf": 0.625, "Cr": 0.375}, "4e", 0.2239, 0.0432, 0.297], ["O", "4e", 0.0503, 0.7431, 0.5127], ["O", "4e", 0.4354, 0.1691, 0.6529]], "relaxed_in": "r²SCAN", "starting_structure": "one between the relaxed HfO2 and CrO2, both begun in the structure of HfO2, which is a measured one from the Crystallography Open Database"}, "values": {"band_gap_eV": 2.64, "mixing_energy_meV_per_atom": 62.2, "interaction_parameter_eV_per_shared_site": 0.796, "formation_energy_eV_per_atom": -3.063, "net_spin_moment_μB_per_atom": 0.0, "mean_sizes_of_spin_moments_in_atomic_spheres_μB": {"Cr": 1.72}, "density_g_per_cm3": 8.52, "volume_Å3_per_atom": 10.59, "volume_above_vegards_law_percent": 0.8, "mean_nearest_neighbour_distances_Å": {"Hf–O": 2.12, "Cr–O": 2.02}}, "ground_state": {"method": "r²SCAN", "program": "dft", "energy_above_hull_meV_per_atom": 133}, "notes_on_the_results": {"notes": ["Among measured and predicted phases the hull is of HfO2 (P2_1/c) and CrO2 (P4_2/mnm), and lies 71 meV per atom below the end members in this structure, from which the mixing energy is taken.", "The cell's spins were started in the antiferromagnetic order that was found for CrO2. No other start was tried, so a lower state may exist, and a real alloy's spins may be disordered. The mixing energy is taken from each end member's own lowest state, which for HfO2 has no moments.", "The search for the arrangement kept half of the Cr atoms on the sites of each direction of spin, as a random alloy has them on average. The cell is partly ordered, since its pairs' correlations miss a random alloy's by up to 0.56, so its mixing energy may differ from a random alloy's.", "The structure is the supercell's average, in HfO2's symmetry, and the atoms lie up to 0.16 Å from its sites. A learned potential took the relaxation's first steps, and DFT finished it.", "The formation energy is relative to antiferromagnetic bcc Cr, hcp Hf and O₂ molecules."]}, "run_times": {"this_property": ["r²SCAN single point, 3 runs (12 atoms): from 9 s (48 k-points) to 20 s (280 k-points) on 4 vCPUs (Intel Xeon), summing to 43 s.", "r²SCAN single point (48 atoms, 80 k-points, spin-polarised): 4.5 min on 16 vCPUs (Intel Xeon).", "r²SCAN relaxation (12 atoms, 72 k-points, 6 steps): 15 s on 4 vCPUs (Intel Xeon).", "r²SCAN relaxation (48 atoms, 48 k-points, spin-polarised, 6 steps): 3.5 min on 16 vCPUs (Intel Xeon).", "r²SCAN single point with band energies, 3 runs: from 8 s (12 atoms, 72 k-points, bands at 147 k-points) to 9.6 min (48 atoms, 80 k-points, bands at 97 k-points, spin-polarised) on 16 vCPUs (Intel Xeon), summing to 12 min.", "r²SCAN single point with band energies, 3 runs (12 atoms, 72 k-points): from 9 s (bands at 10 k-points) to 12 s (bands at 11 k-points) on 4 vCPUs (Intel Xeon), summing to 32 s.", "r²SCAN+SOC single point with band energies (12 atoms, 48 k-points, bands at 15 k-points): 9 s on 16 vCPUs (Intel Xeon).", "The learned potential PET-OMat, first guess at the structure, which DFT may not use (12 atoms): 10 s on 4 vCPUs (AMD EPYC).", "r²SCAN single point, 15 runs (12 atoms): from 7 s (120 k-points, light settings) to 20 s (150 k-points, spin-polarised, light settings) on 4 vCPUs (AMD EPYC), summing to 3.0 min.", "r²SCAN single point, 15 runs (spin-polarised): from 6 s (24 atoms, 60 k-points, light settings) to 19 s (12 atoms, 360 k-points) on 16 vCPUs (AMD EPYC), summing to 2.2 min.", "r²SCAN relaxation, 3 runs (12 atoms, spin-polarised): from 15 s (150 k-points, 9 steps) to 19 s (160 k-points, 7 steps) on 16 vCPUs (AMD EPYC), summing to 50 s.", "r²SCAN single point with band energies, 3 runs (12 atoms, 360 k-points, spin-polarised): from 12 s (bands at 17 k-points) to 28 s (bands at 327 k-points) on 16 vCPUs (AMD EPYC), summing to 55 s.", "The learned potential PET-OMat, relaxations of the shaken end members, with the choice of their supercell (48 atoms): 34 s on 4 vCPUs (AMD EPYC).", "icet and the learned potential PET-OMat, search for a special quasirandom structure, and its relaxation to start DFT from, 2 runs (48 atoms): 41 to 43 s each on 4 vCPUs (AMD EPYC).", "HSE06 single point with band energies (48 atoms, 18 k-points, bands at 1 k-point, spin-polarised): 6.7 min on 32 vCPUs (Intel Xeon).", "Together these used 10 vCPU-hours.", "Of these, the runs added for a random alloy's supercell (methods run: r²SCAN, a learned potential, HSE06) used 10 vCPU-hours.", "A calculation may also rest on runs that weren't added for it.", "Its runs, timed or not, include those on its pure end members."]}}